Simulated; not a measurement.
{"formula": "Ba3Si6O12N2", "space_group": "P-3", "property": "surface energy and band edges", "of": {"face": "(1 1 -2 1)", "termination": "N, with SiO at 0.39 Å beneath it as cut"}, "method": {"name": "r²SCAN on a slab, with HSE06 for the band edges that are marked so", "program": "dft", "known_error": "In our tests on ten faces, ionisation energies were on average 0.4 eV off in HSE06 and 0.8 in r²SCAN, and up to 1.1 and 1.7 too low (MgO), and seven faces' affinities 0.3 and 0.4 eV off on average, and up to 0.9 and 1.2; the surface energy is untested."}, "notes": ["The band edges are the crystal's own, and leave out the face's states in the gap.", "The cut breaks 10.2 Ba–O (2.75 to 3.21 Å), 2.0 Ba–N (3.00 Å), 2.0 Si–N (1.73 Å) and 2.0 Si–O (1.65 Å) bonds per nm², for the two new faces together.", "The slab is bare and stoichiometric. A learned potential (PET-OMat) chose its cut and starting positions, from which r²SCAN relaxed it, with its middle held. A reconstruction may have been missed.", "The remaining notes are on the crystal's structure and ground state.", "The gap in r²SCAN is typically 20 to 30% too narrow, by our tests."], "caution": "Some of these results are doubtful; see the notes after them.", "values": {"surface_energy_J_per_m2": 0.98, "ionisation_energy_eV": 6.86, "electron_affinity_eV": 1.53, "ionisation_energy_hse06_eV": 7.6, "electron_affinity_hse06_eV": 1.24, "gap_at_face_eV": 4.32, "filled_surface_states_above_valence_top_eV": 0.62, "empty_surface_states_below_conduction_bottom_eV": 0.4, "tensile_surface_stress_averaged_over_directions_N_per_m": 1.6, "outer_atoms_move_out_from_slab_middle_A": {"N": 0.09}}, "structure": {"cell": {"a": 7.521, "c": 6.487}, "sites": [["Ba", "1a", 0, 0, 0], ["Ba", "2d", "1/3", "2/3", 0.102], ["Si", "6g", 0.1713, 0.4068, 0.6103], ["O", "6g", 0.0154, 0.3178, 0.4101], ["O", "6g", 0.0615, 0.3607, 0.8283], ["N", "2d", "1/3", "2/3", 0.5647]], "relaxed_in": "r²SCAN", "starting_structure": "a calculated one from the Materials Project", "slab": {"atoms": 138, "thickness_A": 19.5, "surface_cell": {"a": 9.93, "b": 9.93, "gamma": 82.0}}}, "ground_state": {"method": "r²SCAN", "program": "dft", "energy_above_hull_meV_per_atom": 0, "magnetic_order": "none"}, "notes_on_the_results": {"notes": ["Those differ slightly, which adds to the error of any difference between the runs, and can by itself fail a check.", "Relaxing forms new Si–O bonds of 1.67 Å in place of severed ones.", "It moves O atoms by up to 1.5 Å, so the values are of a face that has rearranged, and may no longer end as it was cut.", "The surface stress isn't converged with thickness: a thinner slab gives 2.4 N/m."]}, "run_times": {"this_property": ["The learned potential PET-OMat, first guess at the structure, which DFT may not use (23 atoms): 18 s on 4 vCPUs (Intel Xeon).", "The learned potential PET-OMat, screening and relaxations of candidate slabs, 3 runs (at most 128 atoms): from 2.8 min (1 face) to 11 min (15 faces) on 16 vCPUs, summing to 18 min.", "r²SCAN relaxation in a fixed cell, 6 runs (cell with vacuum): from 21 s (46 atoms, 9 k-points, 6 steps) to 2.3 min (138 atoms, 4 k-points, 10 steps) on 16 vCPUs, summing to 7.4 min.", "r²SCAN single point, 9 runs: from 13 s (46 atoms, 24 k-points) to 66 s (138 atoms, 6 k-points, cell with vacuum) on 16 vCPUs (AMD EPYC), summing to 5.5 min.", "r²SCAN single point, 3 runs: from 22 s (23 atoms, 48 k-points) to 41 s (46 atoms, 4 k-points, cell with vacuum) on 4 vCPUs (AMD EPYC), summing to 89 s.", "r²SCAN single point with band energies, 3 runs (cell with vacuum): from 70 s (69 atoms, 12 k-points, bands at 20 k-points) to 2.8 min (138 atoms, 6 k-points, bands at 17 k-points) on 16 vCPUs (AMD EPYC), summing to 6.8 min.", "r²SCAN single point with band energies, 2 runs (23 atoms, bands at 1 k-point): 10 s (18 k-points) and 11 s (36 k-points) on 4 vCPUs (AMD EPYC).", "HSE06 single point with band energies (23 atoms, 18 k-points, bands at 1 k-point): 18 s on 16 vCPUs (AMD EPYC).", "HSE06 single point (92 atoms, 4 k-points, cell with vacuum): 3.0 min on 16 vCPUs (AMD EPYC).", "HSE06 single point, 2 runs (cell with vacuum): 8.9 min (46 atoms, 4 k-points) and 27 min (92 atoms, 2 k-points) on 16 vCPUs (AMD EPYC).", "Together these used 21 vCPU-hours.", "These runs were for 3 cuts of its faces together."]}}